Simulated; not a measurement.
{"formula": "BaTaV2O8", "space_group": "P1", "property": "infrared spectrum", "method": {"name": "r²SCAN+U (U = 1 eV on V), from the harmonic vibrations at Γ and the Born charges, with those charges from Berry phases, and with the electronic permittivity in HSE06", "program": "dft", "known_error": "In our tests of r²SCAN on 200 measured infrared and Raman lines of 41 crystals, half of the frequencies were within 1.6% and nine in ten within 7%, soft ones worst, but no intensity was compared with a measurement; none of those tests was on a magnet."}, "notes": ["In our tests HSE06's electronic permittivity was 5% below the measured one in MnO, and 7 to 25% below PBEsol+U's in four oxides.", "By symmetry, the optical modes are 33A, seen in both Raman and infrared spectra.", "Only a few kinds of bond are examined in naming a mode's motion, so it may also stretch others.", "The lines are at their harmonic, transverse frequencies. Stability away from Γ wasn't calculated. Intensities are areas, averaged over directions and for a mole of the formula as it's written. A relative one has the largest as 100. Only the main shares of the kinetic energy are given.", "The values leave out spin–orbit coupling.", "The remaining notes are on the crystal's structure and ground state.", "r²SCAN+U can choose the wrong magnetic order, or give one to a crystal that really has none.", "A U can give moments to a compound with one d electron that really has none, as it does the metal SrVO₃, and VO₂, whose ions really pair.", "With a U, an order of the d orbitals can distort a crystal far more than it really does."], "caution": "Some of these results are doubtful; see the notes after them.", "structure": {"cell": {"a": 5.544, "b": 5.61, "c": 7.212, "alpha": 89.59, "beta": 89.69, "gamma": 60.72}, "sites": [["Ba", "1a", 0, 0, 0], ["Ta", "1a", 0.9936, 0.9808, 0.4941], ["V", "1a", 0.3281, 0.3193, 0.2486], ["V", "1a", 0.6627, 0.6399, 0.7483], ["O", "1a", 0.1577, 0.1375, 0.3424], ["O", "1a", 0.1598, 0.6586, 0.3387], ["O", "1a", 0.3214, 0.8174, 0.6763], ["O", "1a", 0.3298, 0.278, 0.0215], ["O", "1a", 0.6605, 0.6214, 0.9756], ["O", "1a", 0.6774, 0.123, 0.3401], ["O", "1a", 0.8305, 0.303, 0.6701], ["O", "1a", 0.8384, 0.8119, 0.6832]], "relaxed_in": "r²SCAN+U (U = 1 eV on V)", "starting_structure": "a calculated one from the Alexandria database"}, "values": {"infrared_active_lines": 33, "strongest_line_cm-1": 665, "its_intensity_km_per_mol": 4804, "total_intensity_km_per_mol": 17130, "highest_polar_longitudinal_frequency_cm-1": 984, "lines": [{"frequency_cm-1": 29, "symmetry": "A", "relative_intensity": 1, "raman_active": true, "kinetic_energy": "Ba 53%, O 36%"}, {"frequency_cm-1": 48, "symmetry": "A", "relative_intensity": 0, "raman_active": true, "kinetic_energy": "O 81%, Ba 16%", "motion": "turns VO₄ groups"}, {"frequency_cm-1": 55, "symmetry": "A", "relative_intensity": 0, "raman_active": true, "kinetic_energy": "Ba 64%, O 18%"}, {"frequency_cm-1": 88, "symmetry": "A", "relative_intensity": 0, "raman_active": true, "kinetic_energy": "O 87%", "motion": "turns VO₄ groups"}, {"frequency_cm-1": 89, "symmetry": "A", "relative_intensity": 0, "raman_active": true, "kinetic_energy": "O 88%", "motion": "turns VO₄ groups"}, {"frequency_cm-1": 120, "symmetry": "A", "relative_intensity": 12, "raman_active": true, "kinetic_energy": "O 68%, Ta 23%"}, {"frequency_cm-1": 129, "symmetry": "A", "relative_intensity": 5, "raman_active": true, "kinetic_energy": "Ba 68%, O 19%"}, {"frequency_cm-1": 145, "symmetry": "A", "relative_intensity": 0, "raman_active": true, "kinetic_energy": "O 99%", "motion": "turns VO₄ groups"}, {"frequency_cm-1": 157, "symmetry": "A", "relative_intensity": 0, "raman_active": true, "kinetic_energy": "O 90%", "motion": "turns VO₄ groups"}, {"frequency_cm-1": 177, "symmetry": "A", "relative_intensity": 14, "raman_active": true, "kinetic_energy": "O 64%, V 18%, Ta 16%"}, {"frequency_cm-1": 190, "symmetry": "A", "relative_intensity": 12, "raman_active": true, "kinetic_energy": "O 65%, Ta 20%"}, {"frequency_cm-1": 201, "symmetry": "A", "relative_intensity": 3, "raman_active": true, "kinetic_energy": "O 92%"}, {"frequency_cm-1": 219, "symmetry": "A", "relative_intensity": 1, "raman_active": true, "kinetic_energy": "V 63%, O 31%", "motion": "shifts VO₄ groups"}, {"frequency_cm-1": 227, "symmetry": "A", "relative_intensity": 7, "raman_active": true, "kinetic_energy": "O 70%, Ta 20%"}, {"frequency_cm-1": 260, "symmetry": "A", "relative_intensity": 2, "raman_active": true, "kinetic_energy": "Ta 44%, V 35%, O 19%"}, {"frequency_cm-1": 271, "symmetry": "A", "relative_intensity": 8, "raman_active": true, "kinetic_energy": "O 93%", "motion": "bends VO₄ groups"}, {"frequency_cm-1": 286, "symmetry": "A", "relative_intensity": 4, "raman_active": true, "kinetic_energy": "O 92%", "motion": "bends VO₄ groups"}, {"frequency_cm-1": 340, "symmetry": "A", "relative_intensity": 11, "raman_active": true, "kinetic_energy": "O 74%", "motion": "bends VO₄ groups"}, {"frequency_cm-1": 353, "symmetry": "A", "relative_intensity": 0, "raman_active": true, "kinetic_energy": "O 64%, V 29%", "motion": "bends VO₄ groups"}, {"frequency_cm-1": 359, "symmetry": "A", "relative_intensity": 0, "raman_active": true, "kinetic_energy": "O 97%", "motion": "bends VO₄ groups"}, {"frequency_cm-1": 376, "symmetry": "A", "relative_intensity": 0, "raman_active": true, "kinetic_energy": "O 56%, V 35%", "motion": "bends VO₄ groups"}, {"frequency_cm-1": 402, "symmetry": "A", "relative_intensity": 0, "raman_active": true, "kinetic_energy": "O 89%", "motion": "bends VO₄ groups"}, {"frequency_cm-1": 416, "symmetry": "A", "relative_intensity": 0, "raman_active": true, "kinetic_energy": "O 55%, V 41%", "motion": "bends VO₄ groups"}, {"frequency_cm-1": 419, "symmetry": "A", "relative_intensity": 0, "raman_active": true, "kinetic_energy": "O 63%, V 36%", "motion": "bends VO₄ groups"}, {"frequency_cm-1": 427, "symmetry": "A", "relative_intensity": 0, "raman_active": true, "kinetic_energy": "O 66%, V 34%", "motion": "bends VO₄ groups"}, {"frequency_cm-1": 665, "symmetry": "A", "relative_intensity": 100, "raman_active": true, "kinetic_energy": "O 82%, V 18%", "motion": "stretches V–O antisymmetrically"}, {"frequency_cm-1": 708, "symmetry": "A", "relative_intensity": 98, "raman_active": true, "kinetic_energy": "O 71%, V 29%", "motion": "stretches V–O antisymmetrically"}, {"frequency_cm-1": 734, "symmetry": "A", "relative_intensity": 16, "raman_active": true, "kinetic_energy": "O 75%, V 25%", "motion": "stretches V–O antisymmetrically"}, {"frequency_cm-1": 775, "symmetry": "A", "relative_intensity": 3, "raman_active": true, "kinetic_energy": "O 85%", "motion": "stretches V–O antisymmetrically"}, {"frequency_cm-1": 809, "symmetry": "A", "relative_intensity": 38, "raman_active": true, "kinetic_energy": "O 86%", "motion": "stretches V–O"}, {"frequency_cm-1": 913, "symmetry": "A", "relative_intensity": 13, "raman_active": true, "kinetic_energy": "O 83%, V 17%", "motion": "stretches V–O"}, {"frequency_cm-1": 946, "symmetry": "A", "relative_intensity": 3, "raman_active": true, "kinetic_energy": "O 79%, V 21%", "motion": "stretches V–O"}, {"frequency_cm-1": 972, "symmetry": "A", "relative_intensity": 1, "raman_active": true, "kinetic_energy": "O 92%", "motion": "stretches V–O"}]}, "ground_state": {"method": "r²SCAN+U", "program": "dft", "energy_above_hull_meV_per_atom": 70, "magnetic_order": "antiferromagnetic", "kind_of_order_is_decided_in_this_method": false}, "notes_on_the_results": {"notes": ["Those differ slightly, which adds to the error of any difference between the runs, and can by itself fail a check.", "The second strongest line, at 708 cm⁻¹, is 98% as strong as the strongest, so a small error could make them change places.", "The Born charges, as means over directions and each element's atoms, are 2.76 for Ba, 7.79 for Ta, 4.22 for V and −2.37 for O. A line's dipole needn't follow from the mean Born charges, since their principal values run from 6.13 to 8.91 for Ta, from 3.31 to 5.37 for V and from −6.23 to −0.79 for O.", "The remaining notes are on the crystal's structure and ground state.", "The crystal's relaxation began in space group P-3m1 with 12 atoms in the primitive cell, and didn't keep that symmetry.", "Against the structure on which the magnetic orders were first compared, the lowest one's relaxation strains the crystal by up to 1.3% and shifts atoms by up to 0.20 Å."]}, "run_times": {"this_property": ["r²SCAN+U finite-difference Γ-point phonons with their ground state (24 atoms, 72 k-points, spin-polarised): 63 min on 16 vCPUs (Intel Xeon).", "r²SCAN+U single point with Berry-phase polarisation, 73 runs (24 atoms, 140 k-points, spin-polarised): 66 s to 3.9 min each on 16 vCPUs (Intel Xeon), summing to 2.4 h.", "HSE06 single point (24 atoms, 24 k-points, spin-polarised): 22 min on 16 vCPUs (Intel Xeon).", "HSE06 DFPT permittivity and Born charges with their ground state (24 atoms, 24 k-points, further k-points of its own for the field's response, spin-polarised): 14 min on 32 vCPUs (Intel Xeon).", "r²SCAN+U finite-difference Γ-point phonons with their ground state (24 atoms, 240 k-points, spin-polarised): 12 h on 16 vCPUs (Intel Xeon).", "Together these used 253 vCPU-hours."]}}